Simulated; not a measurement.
{"formula": "KNiF3", "space_group": "Pm-3m", "property": "relaxed structure and ground state", "method": {"name": "r²SCAN+U (U = 2.4 eV on Ni)", "program": "dft", "in_general": "The crystal is relaxed with density functional theory in a plane-wave PAW code, using r²SCAN+U, with spin. That is r²SCAN, a meta-GGA functional, with Dudarev's U of 1.4 eV on Ti, 1 eV on V, 1 eV on Cr, 1.7 eV on Mn, 2.5 eV on Fe, 2.3 eV on Co, 2.4 eV on Ni, 2.7 eV on Mo and 3 eV on W. DFT starts from a learned potential's guess (PET-MAD or PET-OMat) where that lies near the starting structure, and from the starting structure too where the guess goes far. A few collinear magnetic orders are tried wherever a moment survives, and the relaxation keeps the starting symmetry unless such an order, or an order of the orbitals, lowers it. All this is at 0 K, for perfectly ordered crystals, without zero-point energy, spin–orbit coupling or long-range dispersion forces. Each U acts on the metal's d orbitals, made orthogonal to its neighbours' orbitals. Shinagawa et al. fitted the values to oxides' enthalpies and cathodes' voltages (2026, arXiv:2611.35542), and we refitted V's and Fe's to measured enthalpies, since theirs act on other orbitals and are too strong on these. With a U the d electrons can settle in several states. So where a magnetic ion's electrons have a choice of orbitals, or a magnet has little or no gap, the DFT code searches for the lowest state within the cell. Where its orbitals have less symmetry than the crystal, the atoms are free to follow. Bonding puts some charge into orbitals that are formally empty, most often under 0.4 of an electron for each orbital and spin, but up to about 0.75 in those that point at the anions around trivalent or tetravalent Mn or Ni. So a d shell's printed occupations add up to more than its ion's count, by about 0.3 for a divalent ion in an oxide, 1 for a trivalent one, 2 for a tetravalent one, and 2 to 4.5 where it is formally empty.", "caveats": ["The reference energies of O₂, F₂, Cl₂ and each metal with a U, and most values of U, were fitted to measured formation enthalpies, which may have included this crystal's."]}, "values": {"volume_Å3_per_atom": 12.95, "density_g_per_cm3": 3.97, "formation_energy_eV_per_atom": -2.675, "band_gap_eV": 5.11, "least_direct_gap_eV": 5.11, "magnetic_order": "antiferromagnetic", "net_spin_moment_μB_per_formula_unit": 0.0, "largest_atomic_spin_moment_μB": 1.74}, "structure": {"cell": {"a": 4.016}, "sites": [["K", "1a", 0, 0, 0], ["Ni", "1b", 0.5, 0.5, 0.5], ["F", "3c", 0, 0.5, 0.5]], "relaxed_in": "r²SCAN+U (U = 2.4 eV on Ni)", "starting_structure": "a measured one from the Crystallography Open Database", "before_relaxation": {"space_group": "Pm-3m", "cell": {"a": 4}, "sites": [["K", "1a", 0, 0, 0], ["Ni", "1b", 0.5, 0.5, 0.5], ["F", "3c", 0, 0.5, 0.5]]}}, "measured": ["Measured at an unlisted temperature: a = 4.000 Å (Wyckoff, The Structure of Crystals, second edition, 1931; COD 5910032). Cells that old were often given in kX units, and so may be 0.2% too short. The relaxed volume is 1.2% larger."], "notes_on_the_results": {"notes": ["Relaxed KNiF₃: space group Pm-3m, 5 atoms in the primitive cell, 12.95 Å³ per atom, 3.97 g/cm³", "Neighbours: K has 12 F at 2.84 Å [KF₁₂ cuboctahedron]. Ni has 6 F at 2.01 Å [NiF₆ octahedron]. F has 2 Ni at 2.01 Å (180° apart) and 4 K at 2.84 Å. The shortest K–Ni distance is 3.48 Å.", "Formation energy: −2.675 eV per atom, from bcc K (space group Im-3m), Ni's fitted energy and F₂'s fitted energy.", "Magnetism: antiferromagnetic, with no net moment. Spins are opposed in all of the Ni–Ni pairs at 4.02 Å and in none at 5.68 Å. The spins form alternating (111) layers, 2.3 Å apart. The pairs that F bridges at over 140° are Ni–F–Ni at 4.02 Å (180°), all opposed. The moments within atomic spheres, whose radii are about 0.4 of each atom's shortest bond and so grow with it, are Ni ±1.74 μB.", "This is the lowest state found from five collinear starts. On the structure relaxed from parallel spins, rougher runs with fewer k-points give the states these energies in meV per Ni, by the share of Ni–Ni pairs that are opposed: this order (all at 4.02 Å), −72; 2/3 at 4.02 Å, −50; 1/3 at 4.02 Å, −26; parallel, 0. With the full k-points, and relaxed only where that promised a gain, this state lies 72 meV per Ni below parallel spins. Relaxing this order promised next to no gain, so its structure is the one to which the parallel start relaxed. The list leaves out the state without moments, which lies at +2305.", "Occupations of the d shells' natural orbitals, out of 1 for each spin, with U = 2.4 eV on Ni: Ni, majority 1.00 × 3, 0.99 × 2 and minority 1.00 × 3, 0.11 × 2.", "Band gap (r²SCAN+U): 5.11 eV, direct. That is in the zone of the magnetic cell, which is twice as large as the crystal's primitive cell and folds its bands."]}, "run_times": {"this_calculation": ["r²SCAN+U single point, 10 runs: from 4 s (5 atoms, 5×5×5 k-mesh, light settings) to 9 s (10 atoms, 7×7×7 k-mesh, spin-polarised) on 4 vCPUs (Intel Xeon), summing to 58 s.", "r²SCAN+U relaxation (5 atoms, 128 k-points, spin-polarised, 4 steps): 8 s on 4 vCPUs (Intel Xeon).", "r²SCAN+U single point with band energies, 2 runs (10 atoms, 7×7×7 k-mesh, spin-polarised): 6 s (bands at 6 k-points) and 12 s (bands at 33 k-points) on 4 vCPUs (Intel Xeon).", "Together these used 5.6 vCPU-minutes."]}}